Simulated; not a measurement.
{"formula": "Sn3F8", "space_group": "P2_1/c", "property": "refractive index and optical absorption", "method": {"name": "r²SCAN+rVV10 by independent particles, moved to HSE06's gap, without excitons, local fields, phonons or spin–orbit coupling", "program": "dft", "known_error": "In our tests on 54 crystals with direct gaps over 1.2 eV, it missed the refractive index measured below the gap by 3% on average, while Abbe numbers were about a quarter too high, and absorption near the edge was often only half the measured."}, "notes": ["Local fields would lower the index and the absorption most for light polarised perpendicular to its layers. In our tests on four layered semiconductors, that index less the one within the layers was 0.2 to 0.6 too high, so a large birefringence may be half the real one, and a small one many times too small or of the wrong sign.", "The onsets rest on HSE06's gap, which is too narrow in such halides, and leave out excitons, which lower a real edge and so take back part of that error. In our tests on five, that gap lay from 1.5 eV under the measured edge of absorption to 0.3 above it.", "Coordinates of k are in the reciprocal axes of the conventional cell.", "The remaining notes are on the crystal's structure and ground state.", "The gap of a halide in r²SCAN+rVV10 is typically 25 to 35% too narrow, by our tests."], "values": {"refractive_index_at_long_wavelengths": 1.72, "electronic_permittivity": 2.97, "refractive_index_at_589_nm": 1.76, "refractive_index_at_589_nm_by_polarisation": {"nearly perpendicular to the bc plane": 1.73, "along b": 1.77, "at 3° from c": 1.78}, "birefringence_at_long_wavelengths": 0.043, "birefringence_at_589_nm": 0.049, "abbe_number": 27, "onset_of_direct_absorption_at_1_per_μm_eV": 4.7, "onset_above_band_gap_eV": 0.2, "onset_of_direct_absorption_at_10_per_μm_eV": 4.85, "direct_absorption_at_589_nm_per_μm": 0, "efficiency_of_an_ideal_solar_cell_0.5_μm_thick_by_direct_absorption_percent": 0.0}, "structure": {"cell": {"a": 5.044, "b": 5.278, "c": 13.371, "beta": 112.07}, "sites": [["Sn", "2a", 0, 0, 0], ["Sn", "4e", 0.3165, 0.0501, 0.3326], ["F", "4e", 0.086, 0.1115, 0.753], ["F", "4e", 0.1114, 0.1813, 0.4458], ["F", "4e", 0.2696, 0.6917, 0.4551], ["F", "4e", 0.3052, 0.0408, 0.1441]], "relaxed_in": "r²SCAN+rVV10", "starting_structure": "a calculated one from the Materials Project"}, "ground_state": {"method": "r²SCAN+rVV10", "program": "dft", "energy_above_hull_meV_per_atom": 0, "magnetic_order": "none"}, "notes_on_the_results": {"notes": ["Every transition is moved up by 0.74 eV, which makes the least direct gap 4.65 eV, as in HSE06. The band gap in HSE06 is 4.50 eV, and without phonons nothing is absorbed between the two.", "The transition across r²SCAN+rVV10's least direct gap, at a point near k = (0, 0.25, 0), is forbidden or nearly so: its Kane energy 2|p|²/m is under 0.01 eV. The first transition at that point whose mean Kane energy is 1 eV or more lies 0.12 eV higher.", "Some polarisation reaches 1 per μm at 4.67 eV, and at 4.81 eV all of them do, a spread of 0.15 eV. The first polarisation lies perpendicular to the bc plane and the last along c, 89° apart.", "Up to 12 eV, the mean ε₂, smoothed, has peaks of 2.7 at 5.6 eV, 4.4 at 6.4 eV, 2.1 at 9.1 eV and 2.1 at 10.5 eV."]}, "run_times": {"this_property": ["HSE06 single point with band energies (22 atoms, 18 k-points, bands at 4 k-points): 18 s on 16 vCPUs (AMD EPYC).", "r²SCAN+rVV10 single point with independent-particle optics, 2 runs (22 atoms, 60 k-points): 15 s (1 k-point for the optics, 40 empty bands) and 4.1 min (70 empty bands) on 16 vCPUs (AMD EPYC).", "Together these used 74 vCPU-minutes."]}}